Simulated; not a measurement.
{"material": "amorphous Zr₅₈Hf₂₇La₁₅ oxide", "nominal_atomic_percent": {"Hf": 9.23, "La": 5.13, "O": 65.81, "Zr": 19.83}, "how_its_cells_were_made": "The learned potential PET-MAD-S 1.6 cooled 6 melts of about 100 atoms (starting temperature 4100 to 4500 K) at 90 to 98 K/ps, with its pressure corrected to DFT's, to 45% of their starting temperature, and then to 300 K in a few ps. VASP, in r²SCAN+rVV10 without spin, then relaxed each glass's atoms and volume at 0 K. Springs kept the hot anions from pairing. So fast a quench leaves more disorder than a real glass has, and the composition may really crystallise or unmix.", "cell": "Number 6 of 6. One cell's values scatter about the glass's.", "atoms_in_the_cell": {"Hf": 10, "La": 4, "O": 66, "Zr": 20}, "structure": {"method": "A learned potential's quench, last relaxed in r²SCAN+rVV10 by our DFT code.", "cubic_cell_side_angstrom": 10.903, "positions_angstrom": {"Hf": [[1.19, 9.15, 2.55], [3.58, 3.35, 7.32], [9.2, 10.5, 6.78], [3.2, 1.67, 3.93], [7.99, 4.61, 10.42], [8.71, 9.13, 3.55], [8.5, 3.41, 6.63], [5.4, 6.19, 8.19], [3.54, 8.94, 8.67], [6.9, 6.54, 4.92]], "La": [[4.12, 3.68, 10.81], [4.89, 9.48, 3.19], [9.27, 4.23, 3.15], [7.03, 1.6, 1.62]], "O": [[6.72, 2.27, 10.11], [10.62, 3.33, 7.37], [9.73, 6.22, 7.23], [8.51, 5.82, 1.5], [3.65, 0.48, 2.45], [0.76, 10.82, 1.53], [0.22, 0.31, 6.23], [7.91, 9.21, 7.71], [1.93, 8.29, 9.78], [10.07, 0.23, 8.55], [8.26, 3.66, 8.61], [10.42, 8.79, 7.37], [2.88, 5.4, 0.85], [9.09, 10.84, 4.67], [1.16, 7.47, 1.43], [5.13, 5.42, 5.93], [2.1, 9.98, 7.71], [2.74, 5.81, 3.78], [1.4, 3.03, 3.99], [5.15, 10.17, 7.81], [1.93, 2.33, 6.54], [2.55, 2.75, 8.99], [6.92, 7.03, 6.97], [7.19, 3.26, 3.01], [4.17, 2.77, 5.45], [8.81, 3.09, 0.53], [7.18, 10.68, 9.93], [7.54, 10.22, 2.18], [9.94, 1.94, 2.59], [5.21, 7.9, 4.96], [2.9, 9.3, 1.37], [6.61, 10.28, 5.32], [9.57, 5.92, 10.0], [1.75, 7.75, 6.12], [9.81, 8.51, 10.06], [4.64, 4.48, 8.65], [0.01, 5.55, 4.78], [8.2, 1.32, 7.31], [6.19, 4.87, 0.47], [3.91, 3.4, 2.85], [1.32, 0.36, 9.94], [4.95, 1.83, 7.79], [6.73, 2.79, 5.8], [4.34, 7.72, 7.24], [8.67, 7.86, 5.17], [10.56, 2.46, 9.78], [1.91, 2.41, 1.1], [0.18, 5.0, 1.75], [4.03, 10.21, 10.11], [2.71, 8.77, 4.0], [3.7, 0.07, 5.38], [2.49, 5.01, 6.53], [9.24, 0.54, 0.24], [5.46, 1.45, 3.88], [9.71, 8.55, 1.88], [9.85, 2.87, 5.13], [4.57, 1.46, 0.23], [4.71, 7.54, 1.72], [4.36, 7.22, 9.71], [1.53, 0.31, 3.99], [8.03, 4.92, 5.28], [7.17, 7.81, 3.2], [7.21, 7.95, 0.26], [7.13, 6.11, 9.17], [0.01, 8.89, 4.27], [6.0, 5.55, 3.38]], "Zr": [[10.65, 1.21, 4.32], [1.9, 9.91, 5.62], [2.07, 4.47, 2.5], [5.47, 0.7, 9.43], [8.7, 7.27, 8.46], [0.84, 3.99, 5.84], [10.64, 7.29, 5.75], [5.64, 3.71, 4.2], [8.32, 9.54, 0.33], [6.46, 6.59, 1.59], [10.23, 6.68, 0.83], [2.8, 0.35, 0.61], [8.62, 1.66, 9.45], [3.1, 7.4, 0.51], [0.89, 1.79, 8.28], [0.44, 9.54, 9.09], [5.6, 1.09, 5.92], [10.85, 1.76, 0.77], [6.14, 8.92, 6.66], [3.41, 6.71, 5.37]]}}, "density": {"method": "The volume that VASP's r²SCAN+rVV10 gave after the learned potential's quench.", "known_error": "It was 4% from the measured density (root mean square) in 45 oxide glasses and dense films.", "g_per_cm3": 6.69}, "thermal_conductivity": {"method": "Calculated by the harmonic theory of Allen and Feldman, in r²SCAN+rVV10 without spin, by our plane-wave PAW DFT code. That relaxed the cell's atoms again at its volume, to 0.003 eV/Å, and found its force constants by perturbation theory, at 500 eV and Γ. They were interpolated to 4×4×4 wavevectors, with the long-ranged forces of the Born charges. A mode's diffusivity sums its couplings to the others by the heat flux, and we gave that sum's delta function a Gaussian's standard deviation of 1.1 meV, which is four spacings of the lower half of the modes. The modes have Bose–Einstein statistics, and the structure is frozen at every temperature. Anharmonicity, the long free paths of sound waves, any electrons' heat and a film's interfaces are left out.", "known_error": "It usually reads low, and it failed its check on films. For about 55 bulk oxide glasses at room temperature, it gave a median 0.8 of the measured value, and 0.65 to 1.1 for eight in ten. About a quarter of those were measured as diffusivities, which we multiplied by our own heat capacities. For 19 oxide and nitride films the median was 0.8 too, but that range was 0.5 to 1.6, and it predicted the changes between one laboratory's films no better than assuming none. In–Zn and In–Ga–Zn oxides read 0.45 to 0.75, and no oxide of Hf or Zr could be checked. Other temperatures are nearly unchecked, and the cold values can be much lower still, as Si₃N₄'s was at 100 K.", "at_300_k_w_per_m_k": 0.931, "along_x_y_and_z_at_300_k_w_per_m_k": [0.925, 0.919, 0.948], "by_temperature_w_per_m_k": {"100 K": 0.454, "150 K": 0.639, "200 K": 0.772, "250 K": 0.865, "300 K": 0.931, "400 K": 1.01, "500 K": 1.05, "600 K": 1.08}}, "dielectric_response": {"method": "Perturbation theory in r²SCAN+rVV10 by our DFT code, on a shifted 2×2×2 mesh, with the ions' part from the harmonic modes at Γ. One soft mode can dominate that part in a cell.", "known_error": "These weren't themselves checked against measurements. In 356 oxide cells both constants were a median 2% above those of a method in VASP, whose static constant erred by about 25% against measured oxides. That one was 1.6 to 1.8 times too high for five of nine films with much La or Zr, and only 0.4 to 0.6 of the four highest measured constants, those of Nb₂O₅, SrTa₂O₆, LaLuO₃ and a bismuth borate.", "electronic_dielectric_constant": 4.54, "static_dielectric_constant": 26.1, "mean_born_charges_e": {"Hf": 4.95, "La": 4.33, "O": -2.57, "Zr": 5.15}}, "run_times": ["r²SCAN+rVV10 relaxation, perturbation theory with a field and Allen–Feldman sums in our DFT code (100 atoms): 681 s on 16 vCPUs (AMD EPYC)."]}